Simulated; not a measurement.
{"formula": "Sn2P2O7", "space_group": "P2_1/c", "property": "Seebeck coefficient against doping and temperature", "of": {"carriers": "electrons"}, "method": {"name": "Boltzmann equation at a constant relaxation time, on r²SCAN's bands with spin–orbit coupling", "program": "The DFT code and BoltzTraP2 26.3.1", "known_error": "In our only tests with gaps over 1 eV in r²SCAN, on three oxides and TiCoSb, whose gaps reach 2.2 eV, it fell short of all 14 measured coefficients, typically by a third. Our checks add no k-points between the lines that a note describes, so a value can occasionally be off by several times what they show, above all where many bands cross near an edge, as in a supercell."}, "notes": ["Each mass is that of one parabolic band with as many electrons and the same conductivity or Seebeck coefficient.", "The values without an axis are for grains of all orientations side by side. In so low a symmetry the axes are the conductivity's principal ones, which are found anew at each doping and temperature.", "While one sign of carrier conducts, the coefficient depends on how the relaxation time changes with energy, and not on its length. The second set of values has scattering in proportion to the density of states, which in doped crystals missed measurements by more, nearly always falling short, and sometimes had the wrong sign.", "Doping only moves the Fermi level in the static crystal's bands, which is crude at 10²¹ per cm³. Phonon drag and polarons are left out, and whether the crystal can be so doped or so heated isn't calculated.", "The remaining notes are on the crystal's structure and ground state.", "The gap in r²SCAN is typically 20 to 30% too narrow, by our tests."], "caution": "The crystal's structure or ground state is in some doubt; see the notes after the results.", "values": {"net_doping_per_cm3": [1e+18, 1e+19, 1e+20, 1e+21], "seebeck_coefficient_microvolt_per_K": {"300 K": [-536, -340, -159, -52], "600 K": [-636, -439, -247, -92], "900 K": [-692, -494, -299, -122]}, "seebeck_coefficient_with_scattering_by_density_of_states_microvolt_per_K": {"300 K": [-486, -290, -112, -18], "600 K": [-572, -374, -184, -39], "900 K": [-624, -426, -232, -65]}, "seebeck_coefficient_by_axis_microvolt_per_K": {"best conducting": {"300 K": [-536, -339, -158, -54], "600 K": [-638, -440, -249, -100], "900 K": [-697, -499, -305, -131]}, "second": {"300 K": [-534, -338, -158, -51], "600 K": [-634, -436, -245, -86], "900 K": [-688, -490, -295, -117]}, "third": {"300 K": [-538, -342, -161, -50], "600 K": [-637, -439, -247, -84], "900 K": [-688, -490, -294, -112]}}, "conductivity_over_relaxation_time_1e18_per_ohm_m_s": {"300 K": [0.032, 0.32, 3.1, 28], "600 K": [0.03, 0.3, 2.9, 25], "900 K": [0.027, 0.27, 2.6, 23]}, "conductivity_over_relaxation_time_by_axis_1e18_per_ohm_m_s": {"best conducting": {"300 K": [0.041, 0.41, 4.0, 35], "600 K": [0.039, 0.39, 3.8, 34], "900 K": [0.035, 0.35, 3.5, 31]}, "second": {"300 K": [0.028, 0.28, 2.8, 24], "600 K": [0.026, 0.26, 2.6, 21], "900 K": [0.023, 0.23, 2.3, 19]}, "third": {"300 K": [0.026, 0.26, 2.6, 24], "600 K": [0.025, 0.25, 2.5, 21], "900 K": [0.022, 0.22, 2.2, 18]}}, "fermi_level_above_the_conduction_band_bottom_eV": {"300 K": [-0.1, -0.03, 0.04, 0.22], "600 K": [-0.25, -0.13, 0.0, 0.2], "900 K": [-0.43, -0.25, -0.06, 0.18]}, "conductivity_mass_in_electron_masses": {"300 K": [0.88, 0.88, 0.9, 1.0], "600 K": [0.94, 0.94, 0.96, 1.1], "900 K": [1.0, 1.0, 1.1, 1.2]}, "seebeck_mass_in_electron_masses": {"300 K": [1.4, 1.4, 1.4, 1.8], "600 K": [1.5, 1.5, 1.5, 1.6], "900 K": [1.6, 1.6, 1.6, 1.5]}, "highest_power_factor_over_relaxation_time_1e10_W_per_m_K2_s": {"300 K": 8.5, "600 K": 24, "900 K": 37}, "doping_at_that_power_factor_per_cm3": {"300 K": 5e+20, "600 K": 5e+20, "900 K": 6e+20}, "seebeck_coefficient_at_that_power_factor_microvolt_per_K": {"300 K": -79, "600 K": -135, "900 K": -163}, "with_a_coefficient_of_at_least_100_microvolt_per_K": {"highest_power_factor_over_relaxation_time_1e10_W_per_m_K2_s": {"300 K": 8.4}, "doping_at_that_power_factor_per_cm3": {"300 K": 3e+20}, "seebeck_coefficient_at_that_power_factor_microvolt_per_K": {"300 K": -101}}, "gap_of_these_bands_eV": 3.78}, "structure": {"cell": {"a": 5.227, "b": 9.661, "c": 7.443, "beta": 115.21}, "sites": [["Sn", "4e", 0.3535, 0.1178, 0.6408], ["P", "4e", 0.116, 0.6079, 0.3917], ["O", "2a", 0, 0, 0], ["O", "4e", 0.0846, 0.2302, 0.171], ["O", "4e", 0.1033, 0.5367, 0.2047], ["O", "4e", 0.4147, 0.6454, 0.5359]], "relaxed_in": "r²SCAN", "starting_structure": "a calculated one from the Materials Project"}, "ground_state": {"method": "r²SCAN", "program": "dft", "energy_above_hull_meV_per_atom": 16, "magnetic_order": "none"}, "notes_on_the_results": {"notes": ["The bands have a gap of 3.78 eV, against a gap of 3.81 eV without spin–orbit coupling.", "Within 0.3 eV of their bottom, the conduction bands have minima at the zone-boundary point k = (0, 0, 0.5) (one valley, shared by 2 bands) and at the zone-boundary point k = (0.5, 0, 0) (one valley, 0.13 eV higher). Here k is in the reciprocal axes of the conventional cell. Valleys with a barrier of under 15 meV between them count as one. Where two bands cross, the interpolation can make the crossing look like a valley.", "The sums count the calculated bands' states within 1.2 eV of the band edges, with BoltzTraP2's limit on the Fermi function's argument (fd._FD_XMAX) set to 60. For the second set, our script finds the mean squared velocity at each energy in bins of 0.005 meV, on up to eight randomly shifted k-meshes.", "BoltzTraP2 interpolated the bands from 643 k-points that symmetry leaves distinct, and misses further points near the edges by about 1 meV. The crystal's lattice planes lie up to 9.7 Å apart, so each k-point near a band edge was put on a line of 12 across the zone, at right angles to those planes. As a check, the sums were repeated with lines of half as many, and with a Fourier series that is smoother from one line to the next, each time with other random shifts. That changes the given tables of Seebeck coefficients and conductivities by 4% or less, with a coefficient's size taken as at least 86 μV/K and at most 500.", "The highest power factor is sought among the dopings of 10¹⁷ to 10²¹ per cm³ that give the coefficient the carriers' own sign, and leave the Fermi level within 0.5 eV of the gap. At 300 K its coefficient is under 100 μV/K in size, so the carriers' own conduction of heat would leave a poor thermoelectric.", "The remaining notes are on the crystal's structure and ground state.", "The crystal lies 16 meV per atom above another structure of this formula, a measured one (COD 4000542) in space group P-1."]}, "run_times": {"this_property": ["r²SCAN+SOC single point with band energies, 4 runs (22 atoms, 36 k-points): from 28 s (bands at 42 k-points) to 72 s (bands at 119 k-points) on 16 vCPUs (AMD EPYC), summing to 3.2 min.", "r²SCAN+SOC single point with band energies, 2 runs (22 atoms, 36 k-points): 4.9 min (bands at 185 k-points) and 6.8 min (bands at 186 k-points) on 16 vCPUs (Intel Xeon).", "BoltzTraP2, band interpolation and Boltzmann transport, 3 runs (22 atoms, 8 bands): from 11 s (368 irreducible k-points) to 12 s (643 irreducible k-points) on 4 vCPUs (AMD EPYC), summing to 34 s.", "BoltzTraP2, band interpolation and search for valleys (22 atoms, 8 bands, 278 irreducible k-points): 3 s on 4 vCPUs (AMD EPYC).", "Together these used 4.0 vCPU-hours."]}}